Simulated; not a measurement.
{"formula": "C4H18B2P2", "space_group": "P2_1/c", "property": "refractive index and optical absorption", "method": {"name": "r²SCAN+rVV10 by independent particles, moved to HSE06's gap, without excitons, local fields, phonons or spin–orbit coupling", "program": "dft", "known_error": "In our tests on three crystals of molecules or rare-gas atoms the refractive index was 6 to 9% too high, partly because their relaxed cells are denser than the measured ones."}, "notes": ["The onsets rest on HSE06's gap, which is too narrow in such crystals, and leave out excitons, which lower a real edge and so take back much of that error, or reverse it. In our two tests, that gap lay 0.3 and 0.4 eV above the measured edge of absorption.", "Coordinates of k are in the reciprocal axes of the conventional cell.", "The remaining notes are on the crystal's structure and ground state.", "In a crystal of molecules, the gap in r²SCAN+rVV10 was typically 35 to 45% narrower than by G₀W₀ in our tests."], "values": {"refractive_index_at_long_wavelengths": 1.66, "electronic_permittivity": 2.77, "refractive_index_at_589_nm": 1.69, "refractive_index_at_589_nm_by_polarisation": {"at 46° from a": 1.67, "at 17° from c": 1.68, "along b": 1.7}, "birefringence_at_long_wavelengths": 0.03, "birefringence_at_589_nm": 0.034, "abbe_number": 43, "onset_of_direct_absorption_at_1_per_μm_eV": 6.94, "onset_above_band_gap_eV": 0.12, "onset_of_direct_absorption_at_10_per_μm_eV": 7.07, "direct_absorption_at_589_nm_per_μm": 0, "efficiency_of_an_ideal_solar_cell_0.5_μm_thick_by_direct_absorption_percent": 0.0}, "structure": {"cell": {"a": 6.254, "b": 7.477, "c": 11.593, "beta": 118.87}, "sites": [["C", "4e", 0.1522, 0.0219, 0.2954], ["C", "4e", 0.2802, 0.2276, 0.5317], ["H", "4e", 0.039, 0.5595, 0.8228], ["H", "4e", 0.0416, 0.1309, 0.232], ["H", "4e", 0.1627, 0.137, 0.5494], ["H", "4e", 0.22, 0.5583, 0.7412], ["H", "4e", 0.1737, 0.1577, 0.9748], ["H", "4e", 0.2308, 0.6756, 0.491], ["H", "4e", 0.3031, 0.677, 0.1525], ["H", "4e", 0.427, 0.2239, 0.1252], ["H", "4e", 0.5221, 0.6156, 0.6657], ["B", "4e", 0.3856, 0.7326, 0.5963], ["P", "4e", 0.407, 0.1177, 0.4398]], "relaxed_in": "r²SCAN+rVV10", "starting_structure": "a measured one from the Crystallography Open Database"}, "ground_state": {"method": "r²SCAN+rVV10", "program": "dft", "energy_above_hull_meV_per_atom": 86, "magnetic_order": "none"}, "notes_on_the_results": {"notes": ["Every transition is moved up by 0.86 eV, which makes the least direct gap 6.93 eV, as in HSE06. The band gap in HSE06 is 6.82 eV, and without phonons nothing is absorbed between the two.", "The transition across r²SCAN+rVV10's least direct gap, at a point near k = (0.43, 0, −0.43), is weak: its Kane energy 2|p|²/m is 0.98 eV, as a mean over polarisations. That is summed over the 2 transitions within about 0.03 eV of the lowest. The first transition at that point whose mean Kane energy is 1 eV or more lies 0.31 eV higher.", "Some polarisation reaches 1 per μm at 6.93 eV, and at 7.06 eV all of them do, a spread of 0.13 eV. The first polarisation lies perpendicular to the ab plane and the last at 10° from a, 81° apart.", "Up to 14 eV, the mean ε₂, smoothed by 0.1 eV, has peaks of 5.3 at 7.3 eV, 4.0 at 9.3 eV and 4.1 at 10.8 eV.", "The remaining notes are on the crystal's structure and ground state.", "Its volume ends 6% smaller than in the measured structure from which it began. The calculation leaves out thermal and zero-point expansion."]}, "run_times": {"this_property": ["HSE06 single point with band energies (52 atoms, 12 k-points, bands at 9 k-points): 39 s on 16 vCPUs (Intel Xeon).", "r²SCAN+rVV10 single point with independent-particle optics (52 atoms, 36 k-points, 177 bands, k·p interpolation between the k-points): 47 s on 16 vCPUs (Intel Xeon).", "r²SCAN+rVV10 single point with independent-particle optics (52 atoms, 36 k-points, 1 k-point for the optics, 88 empty bands): 21 s on 16 vCPUs (Intel Xeon).", "Together these used 29 vCPU-minutes."]}}